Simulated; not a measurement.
{"formula": "CsCoZrSe3", "space_group": "P2_1/m", "property": "refractive index and optical absorption", "method": {"name": "r²SCAN+rVV10 by independent particles, moved to HSE06's gap, without excitons, local fields, phonons or spin–orbit coupling", "program": "dft", "known_error": "We have no test on magnets, and in our tests on 54 other crystals with direct gaps over 1.2 eV, it missed the refractive index measured below the gap by 3% on average."}, "notes": ["In a magnet one shift for all transitions is crude, and those within an ion's own shell, which colour many such crystals, are missing.", "HSE06 can open a false gap in a magnetic chalcogenide, pnictide or intermetallic compound of V, Cr, Fe, Co or Ni that is really a metal, or make a real gap far too wide: in one of our tests three times the measured one.", "The onsets share the error of HSE06's gap. In our tests on 44 magnetic insulators of 3d metals, HSE06 missed the measured gap, mostly an edge of absorption, by 0.7 eV on average, and was usually too wide.", "Coordinates of k are in the reciprocal axes of the conventional cell.", "The remaining notes are on the crystal's structure and ground state.", "r²SCAN's large moments can open a gap in a chalcogenide or pnictide of Fe, Co or Ni that is really a metal, as FeSe is, though a real gap may also be over twice as wide.", "r²SCAN+rVV10 can choose the wrong magnetic order, or give one to a crystal that really has none."], "structure": {"cell": {"a": 9.373, "b": 3.862, "c": 10.004, "beta": 115.81}, "sites": [["Cs", "2e", 0.238, 0.25, 0.2571], ["Co", "2e", 0.0814, 0.25, 0.6072], ["Zr", "2e", 0.6919, 0.25, 0.1625], ["Se", "2e", 0.12, 0.25, 0.8619], ["Se", "2e", 0.5219, 0.25, 0.8558], ["Se", "2e", 0.7926, 0.25, 0.4533]], "relaxed_in": "r²SCAN+rVV10", "starting_structure": "a calculated one from the Alexandria database"}, "values": {"refractive_index_at_long_wavelengths": 2.83, "electronic_permittivity": 7.99, "refractive_index_at_589_nm": 3.15, "refractive_index_at_589_nm_by_polarisation": {"at 25° from a": 2.67, "along b": 3.18, "at 51° from c": 3.57}, "birefringence_at_long_wavelengths": 0.658, "birefringence_at_589_nm": 0.906, "abbe_number": null, "onset_of_direct_absorption_at_1_per_μm_eV": 1.15, "onset_above_band_gap_eV": 0.17, "onset_of_direct_absorption_at_10_per_μm_eV": 1.77, "direct_absorption_at_589_nm_per_μm": 9.4, "efficiency_of_an_ideal_solar_cell_0.5_μm_thick_by_direct_absorption_percent": 26.3}, "ground_state": {"method": "r²SCAN+rVV10", "program": "dft", "energy_above_hull_meV_per_atom": 0, "magnetic_order": "antiferromagnetic"}, "notes_on_the_results": {"notes": ["Every transition is moved up by 0.49 eV, which makes the least direct gap 1.15 eV, as in HSE06. The band gap in HSE06 is 0.98 eV, and without phonons nothing is absorbed between the two.", "The transition across r²SCAN+rVV10's least direct gap, at the zone-boundary point k = (0, 0, 0.5), is weak: its Kane energy 2|p|²/m is 0.13 eV, as a mean over polarisations. The first transition at that point whose mean Kane energy is 1 eV or more lies 1.53 eV higher.", "Some polarisation reaches 1 per μm at 1.15 eV, and at 1.78 eV all of them do, a spread of 0.63 eV. The first polarisation lies at 56° from c and the last at 31° from c, 88° apart.", "Up to 8 eV, the mean ε₂, smoothed by 0.1 eV, has peaks of 3.6 at 1.8 eV, 6.3 at 2.5 eV, 6.2 at 3.0 eV and 7.0 at 5.9 eV.", "Light of 589 nm lies above the direct gap, so the index there is the real part of a complex one, which we haven't tested and which can change fast with the wavelength. The mean index doesn't rise from 656 nm to 486, where it is 2.95 and 2.77, so it has no Abbe number.", "Sunlight (AM1.5G) offers 49.6 mA/cm² above the band gap of 0.98 eV, of which a film 500 nm thick on a mirror, with no reflection at its front, absorbs 41.8 by direct transitions. With only the radiative loss of a perfect absorber with that gap, a film's efficiency would be 26.3%."]}, "run_times": {"this_property": ["HSE06 single point with band energies, 2 runs (12 atoms, 30 k-points, bands at 5 k-points, spin-polarised): 1.8 to 1.9 min each on 16 vCPUs (Intel Xeon).", "PBEsol+U single point, 2 runs (12 atoms, 12 k-points, spin-polarised): 18 to 19 s each on 4 vCPUs (Intel Xeon).", "PBEsol+U search for the lowest filling of the orbitals (12 atoms, 12 k-points, spin-polarised, light settings): 1.8 min on 4 vCPUs (Intel Xeon).", "r²SCAN+rVV10 single point with independent-particle optics (12 atoms, 120 k-points, 60-point k-mesh for the optics, 165 bands, k·p interpolation between the k-points, spin-polarised): 3.0 min on 16 vCPUs (Intel Xeon).", "r²SCAN+rVV10 single point with independent-particle optics (12 atoms, 120 k-points, 1 k-point for the optics, 39 empty bands, spin-polarised): 2.5 min on 16 vCPUs (Intel Xeon).", "Together these used 2.6 vCPU-hours."]}}